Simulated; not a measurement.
{"formula": "CuClF4", "space_group": "P2/c", "property": "electric field gradients and quadrupole couplings", "method": {"name": "r²SCAN+rVV10", "program": "dft", "known_error": "In our tests on 74 crystals, none a known magnet or with a U, 83 quadrupole couplings lay typically 10% from the measured ones, but small ones can be far off, and in four salts with nearly degenerate d orbitals Fe's Mössbauer splittings were mostly 1.6 to 3 times too large."}, "notes": ["The gradients are for atoms at rest. Vzz is the tensor's principal value of largest size. A coupling is the size of eQVzz/h, for the isotope's tabulated quadrupole moment Q (Stone, IAEA, INDC(NDS)-0833, 2021). A site's number counts its element's sites in the structure's order.", "The gradients are those of the magnetic state, whose order, uneven filling of the orbitals or slight distortion can give a site a gradient or an asymmetry that the structure's symmetry forbids. Where it makes a site's atoms differ, the largest is given. An NQR line leaves out the hyperfine field of that order, which would split it.", "The remaining notes are on the crystal's structure and ground state.", "Without a U, the gap in r²SCAN+rVV10 of a compound with moments on an open d shell can be several times too narrow.", "r²SCAN+rVV10 can choose the wrong magnetic order, or give one to a crystal that really has none."], "values": {"sites": {"Cu": {"Vzz_1e21_V_per_m2": 1.22, "asymmetry": 0.37, "Vzz_axis": "towards a neighbouring F", "isotope": "63Cu", "quadrupole_coupling_size_MHz": 6.47, "highest_NQR_line_MHz": 3.31}, "Cl": {"Vzz_1e21_V_per_m2": 76.6, "asymmetry": 0.11, "isotope": "35Cl", "quadrupole_coupling_size_MHz": 151, "highest_NQR_line_MHz": 75.8}, "F1": {"Vzz_1e21_V_per_m2": -12.9, "asymmetry": 0.46}, "F2": {"Vzz_1e21_V_per_m2": 20.4, "asymmetry": 0.69}}}, "structure": {"cell": {"a": 6.152, "b": 5.967, "c": 5.025, "beta": 110.21}, "sites": [["Cu", "2e", 0, 0.1181, 0.25], ["Cl", "2f", 0.5, 0.3264, 0.25], ["F", "4g", 0.1795, 0.1029, 0.64], ["F", "4g", 0.1844, 0.3508, 0.1736]], "relaxed_in": "r²SCAN+rVV10", "starting_structure": "a calculated one from the Alexandria database"}, "ground_state": {"method": "r²SCAN+rVV10", "program": "dft", "energy_above_hull_meV_per_atom": 88, "magnetic_order": "antiferromagnetic"}, "notes_on_the_results": {"notes": ["By Löwdin's projections, Cu's d orbitals hold 8.86 electrons, and dxy + dx²−y² − (dxz + dyz)/2 − dz² is +0.06, with z along the axis of Vzz. These counts move charge from anions to cations, so they compare only between sites with like neighbours, and to about 0.03 electron. A positive imbalance makes Vzz more positive, but uneven p orbitals, which aren't counted, often outweigh it.", "The remaining notes are on the crystal's structure and ground state.", "The crystal's relaxation began in space group P-1 with 12 atoms in the primitive cell, and ended within 0.03 Å of the higher symmetry of space group P2/c."]}, "run_times": {"this_property": ["r²SCAN+rVV10 single point with electric field gradients (24 atoms, 120 k-points, spin-polarised): 94 s on 16 vCPUs (Intel Xeon).", "r²SCAN+rVV10 single point (24 atoms, 120 k-points, spin-polarised): 61 s on 16 vCPUs (AMD EPYC).", "Together these used 41 vCPU-minutes."]}}